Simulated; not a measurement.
{"material": "amorphous SiO₂/largely crystalline HfO₂ with an oxide layer of 75% Na and 25% Li", "family": "dipole layers between amorphous silica and largely crystalline hafnia", "design": {"dopant": "Li", "codopant": "Na", "share": 75}, "added_cations_1e14_per_cm2": {"Li": 1.81, "Na": 5.44}, "method": "Learned potentials made this structure. NEP89 quenched the two films, and PET-MAD relaxed them, and then, with every mass set to 25 u, melted the middle of the stack at 5000 K, held it at 3200 K for 4.5 ps, cooled it to 1400 K in 9 ps and then to 100 K, and relaxed it. r²SCAN at 500 eV (PAW, Γ point, dipole correction) then relaxed it for up to 12 steps, towards 0.12 eV/Å. Atoms tagged 0 stayed where the potentials put them, and those tagged 2 moved as one body. The undoped stacks' and crystalline oxides' values were calculated beforehand in the DFT code, with the same PAW files. A threshold shift is the vacuum step of a blank, which is the same stack with a layer of HfO₂, less this stack's.", "check_against_measurements": "This method missed its check: for six elements, differences between mean shifts were 0.32 V off, where 0.25 was allowed and predicting no change gives 0.44. That supports a large change's direction, and not its size. The other quantities are unchecked. No measured shift was compared for Li. No measured shift was compared for Na.", "limits": "There is no silicon channel, gate metal or fixed charge, and the layer was put at the interface by hand. The potentials have no explicit long-range electrostatics. PET-MAD's energies favour large dipoles more than r²SCAN's do, so it probably exaggerates differences between layers. The slab's free faces can set its gap. The melt's height is fixed by an assumed volume for each oxide, which the added thickness mostly repeats.", "note": "This is one small glass. Its step scatters from glass to glass by 0.6 to 1.2 V, depending on the layer, so only the mean of many is a prediction. A state's shares are as the DFT code divides it among the atoms, and another division would give other shares.", "zero_of_the_shifts": "The blank only adds HfO₂ to HfO₂, which should shift nothing, yet its vacuum step lies 0.26 ± 0.05 V from that of the stack with no layer, for an unknown cause. So the zero of these shifts is unsure by about that much, and those from the blank were mostly more negative than the measured ones.", "threshold_shift_of_all_cells_V": {"mean": -1.454, "standard_error": 0.088, "cells": 125, "mean_from_the_stack_with_no_layer": -1.189}, "r2SCAN": {"vacuum_step_hafnia_less_silica_eV": -0.548, "slab_gap_eV": 3.824, "highest_filled_state_shares": {"O": 0.93, "Si": 0.04, "Hf": 0.01, "Na": 0.02, "Li": 0.0}, "lowest_empty_state_shares": {"O": 0.39, "Si": 0.0, "Hf": 0.6, "Na": 0.01, "Li": 0.0}, "threshold_shift_V": -1.314, "largest_force_left_eV_per_angstrom": 0.113, "dopants": {"Li": {"effective_coordination_number": 2.52, "oxygen_bond_angstrom": 1.941, "share_of_its_oxygens_on_Si": 0.4, "share_of_its_oxygens_on_Hf": 0.6}, "Na": {"effective_coordination_number": 4.34, "oxygen_bond_angstrom": 2.374, "share_of_its_oxygens_on_Si": 0.67, "share_of_its_oxygens_on_Hf": 0.42}}, "Si_O_Si_bridges": 42, "oxygens_on_one_Si": 13, "O_O_bonds": 0}, "structure_from_the_learned_potentials": {"cell_angstrom": [10.5, 10.5, 28.0], "elements": "O O O O Si O Si O O O O O Si O O Si Si Si O Si Si O O O Si O Si O O Si O O O Si O O O O O Si Si O O Si O O O O O Si Si O O O O O O Si Si O Si O O O Si Si O O Si O O Si O Hf Hf O O O O O O O O O O O O Hf O O Hf Hf O O O Hf Hf O O Hf O Hf Hf O Hf Hf Hf Hf O O Hf O Hf O O O O O O O O O O Hf O O O O Hf Hf Hf Hf O O O O Hf O Hf O O Hf O O Na O O O Na Na Na O Na Li Li Na", "tags": "010011110010000101000110111100010010000011101100100010111111000110101101212112222211122112221222111211121121112222121111211121222112122222212111111111111111", "positions_angstrom": [[7.958, 3.794, 7.838], [6.068, 8.535, 10.243], [5.118, 6.359, 5.537], [9.864, 5.05, 6.287], [2.943, 9.556, 9.838], [0.83, 2.819, 10.013], [6.246, 4.383, 11.331], [8.761, 0.822, 13.442], [9.252, 0.925, 7.989], [0.346, 1.408, 5.856], [5.374, 3.708, 12.452], [6.62, 9.999, 7.851], [1.799, 3.466, 8.8], [5.679, 4.941, 7.626], [5.818, 0.955, 5.678], [10.055, 7.818, 12.504], [1.825, 1.175, 6.533], [6.262, 8.775, 13.545], [1.164, 7.209, 6.744], [4.845, 2.131, 6.229], [5.746, 4.946, 5.994], [6.273, 3.531, 9.904], [6.696, 10.136, 12.744], [1.703, 10.051, 6.539], [1.044, 1.297, 10.653], [3.235, 6.698, 13.198], [8.616, 4.899, 13.156], [9.916, 8.408, 14.201], [5.318, 7.782, 7.867], [0.31, 5.913, 7.318], [3.46, 8.271, 6.192], [2.181, 5.965, 10.991], [8.858, 8.914, 9.018], [5.643, 9.071, 8.8], [3.18, 8.457, 10.99], [2.117, 8.838, 8.618], [7.311, 4.863, 5.529], [4.976, 3.59, 5.477], [1.847, 2.175, 7.821], [2.095, 8.552, 7.019], [9.231, 7.442, 9.592], [9.009, 9.032, 12.023], [8.158, 0.501, 10.609], [9.296, 1.217, 6.359], [9.521, 6.28, 12.943], [3.228, 3.709, 9.414], [4.357, 10.012, 9.118], [9.771, 6.56, 8.344], [7.85, 6.766, 10.094], [6.4, 3.652, 8.31], [5.002, 7.804, 6.267], [8.697, 2.614, 5.783], [6.707, 7.531, 12.57], [8.28, 0.032, 5.81], [0.108, 0.171, 9.982], [10.239, 7.331, 10.806], [5.613, 5.875, 10.874], [9.139, 10.497, 9.354], [8.214, 10.422, 12.175], [1.181, 8.07, 12.575], [6.719, 10.214, 6.214], [3.318, 1.574, 5.956], [5.481, 2.404, 7.739], [0.831, 1.441, 12.219], [0.477, 9.162, 15.126], [8.514, 4.124, 6.341], [2.496, 0.551, 10.356], [6.064, 8.851, 5.589], [6.58, 7.184, 10.991], [4.726, 8.755, 13.909], [1.253, 4.799, 8.051], [2.412, 7.246, 11.881], [6.311, 2.497, 20.699], [5.711, 2.453, 17.675], [7.776, 2.495, 22.092], [4.516, 8.666, 16.607], [7.536, 3.624, 17.98], [1.058, 5.997, 20.702], [1.058, 9.502, 20.699], [1.061, 2.5, 20.709], [9.034, 9.51, 20.501], [3.822, 7.751, 22.458], [9.451, 1.598, 15.842], [7.057, 8.845, 15.021], [1.72, 3.213, 14.467], [6.628, 4.243, 22.521], [3.785, 9.512, 20.503], [0.132, 2.094, 13.935], [10.151, 9.375, 16.572], [3.82, 4.249, 22.469], [5.198, 7.746, 20.992], [7.781, 5.994, 22.091], [7.799, 4.629, 11.748], [1.383, 7.75, 22.511], [9.036, 2.498, 20.51], [5.192, 0.748, 20.991], [4.143, 6.046, 18.076], [5.069, 0.822, 18.72], [0.923, 0.231, 14.909], [10.442, 0.75, 20.994], [8.023, 7.433, 18.117], [6.456, 8.202, 17.004], [3.608, 9.291, 18.367], [6.634, 7.745, 22.517], [3.492, 7.574, 14.955], [7.889, 0.46, 15.468], [7.781, 9.499, 22.088], [2.308, 4.064, 16.172], [10.097, 0.574, 18.716], [1.792, 8.313, 15.446], [2.53, 5.997, 22.088], [6.308, 9.497, 20.702], [2.529, 2.499, 22.096], [9.068, 4.249, 22.465], [4.113, 3.121, 16.793], [1.376, 0.747, 22.52], [1.222, 2.682, 17.12], [6.505, 1.672, 15.982], [2.67, 7.497, 18.357], [2.587, 4.796, 18.298], [9.068, 0.747, 22.466], [5.261, 7.821, 18.869], [0.819, 5.509, 16.416], [7.27, 5.437, 18.612], [6.625, 0.748, 22.517], [10.26, 4.497, 18.928], [3.818, 0.75, 22.465], [1.38, 4.251, 22.523], [10.446, 7.75, 20.989], [0.637, 0.86, 16.99], [9.205, 9.186, 18.393], [10.444, 4.247, 20.997], [7.7, 4.987, 14.437], [9.035, 6.0, 20.505], [9.072, 7.751, 22.458], [3.788, 5.995, 20.505], [2.529, 9.502, 22.086], [3.785, 2.502, 20.51], [5.193, 4.244, 20.996], [10.497, 7.741, 18.896], [6.309, 5.993, 20.706], [0.932, 5.959, 18.31], [6.136, 6.158, 17.093], [5.375, 4.498, 18.899], [4.464, 1.91, 9.969], [7.591, 9.926, 17.305], [2.284, 0.076, 17.796], [9.719, 3.696, 13.221], [3.195, 4.388, 12.362], [9.466, 6.318, 15.335], [3.782, 5.837, 9.379], [3.63, 5.876, 16.059], [0.167, 4.972, 11.049], [9.224, 2.912, 18.59], [6.177, 3.964, 14.198], [2.637, 2.417, 18.752]]}, "structure_after_r2SCAN": {"cell_angstrom": [10.5, 10.5, 28.0], "elements": "O O O O Si O Si O O O O O Si O O Si Si Si O Si Si O O O Si O Si O O Si O O O Si O O O O O Si Si O O Si O O O O O Si Si O O O O O O Si Si O Si O O O Si Si O O Si O O Si O Hf Hf O O O O O O O O O O O O Hf O O Hf Hf O O O Hf Hf O O Hf O Hf Hf O Hf Hf Hf Hf O O Hf O Hf O O O O O O O O O O Hf O O O O Hf Hf Hf Hf O O O O Hf O Hf O O Hf O O Na O O O Na Na Na O Na Li Li Na", "tags": "010011110010000101000110111100010010000011101100100010111111000110101101212112222211122112221222111211121121112222121111211121222112122222212111111111111111", "positions_angstrom": [[7.958, 3.794, 7.838], [6.076, 8.547, 10.234], [5.118, 6.359, 5.537], [9.864, 5.05, 6.287], [2.944, 9.573, 9.822], [0.798, 2.82, 9.969], [6.228, 4.414, 11.33], [8.77, 0.932, 13.318], [9.252, 0.925, 7.989], [0.346, 1.408, 5.856], [5.368, 3.708, 12.44], [6.62, 9.999, 7.851], [1.799, 3.466, 8.8], [5.679, 4.941, 7.626], [5.818, 0.955, 5.678], [10.049, 7.897, 12.44], [1.825, 1.175, 6.533], [6.289, 8.909, 13.368], [1.164, 7.209, 6.744], [4.845, 2.131, 6.229], [5.746, 4.946, 5.994], [6.282, 3.558, 9.905], [6.695, 10.231, 12.51], [1.703, 10.051, 6.539], [1.048, 1.303, 10.599], [3.253, 6.737, 13.106], [8.613, 4.991, 13.135], [9.964, 8.566, 14.088], [5.318, 7.782, 7.867], [0.31, 5.913, 7.318], [3.46, 8.271, 6.192], [2.144, 5.995, 10.912], [8.858, 8.914, 9.018], [5.643, 9.071, 8.8], [3.203, 8.471, 10.954], [2.117, 8.838, 8.618], [7.311, 4.863, 5.529], [4.976, 3.59, 5.477], [1.847, 2.175, 7.821], [2.095, 8.552, 7.019], [9.201, 7.433, 9.571], [9.031, 9.124, 11.923], [8.201, 0.606, 10.517], [9.296, 1.217, 6.359], [9.465, 6.404, 12.953], [3.225, 3.697, 9.427], [4.357, 10.012, 9.118], [9.771, 6.56, 8.344], [7.81, 6.748, 10.016], [6.4, 3.652, 8.31], [5.002, 7.804, 6.267], [8.697, 2.614, 5.783], [6.754, 7.58, 12.518], [8.28, 0.032, 5.81], [0.148, 0.142, 9.936], [10.193, 7.324, 10.792], [5.581, 5.896, 10.867], [9.167, 10.492, 9.326], [8.241, 10.519, 12.066], [1.184, 8.115, 12.481], [6.719, 10.214, 6.214], [3.318, 1.574, 5.956], [5.481, 2.404, 7.739], [0.826, 1.482, 12.152], [0.576, 9.339, 14.936], [8.514, 4.124, 6.341], [2.509, 0.575, 10.326], [6.064, 8.851, 5.589], [6.577, 7.183, 10.957], [4.742, 8.903, 13.674], [1.253, 4.799, 8.051], [2.406, 7.267, 11.807], [6.491, 2.69, 20.434], [5.856, 2.679, 17.457], [7.956, 2.688, 21.827], [4.654, 8.836, 16.363], [7.719, 3.829, 17.726], [1.238, 6.191, 20.437], [1.238, 9.695, 20.434], [1.241, 2.694, 20.444], [9.214, 9.704, 20.236], [4.002, 7.944, 22.193], [9.592, 1.799, 15.664], [7.11, 9.04, 14.811], [1.853, 3.42, 14.194], [6.808, 4.436, 22.256], [3.965, 9.705, 20.238], [0.235, 2.281, 13.836], [10.252, 9.605, 16.364], [4.0, 4.442, 22.204], [5.378, 7.939, 20.727], [7.96, 6.187, 21.826], [7.767, 4.716, 11.747], [1.563, 7.943, 22.246], [9.216, 2.691, 20.245], [5.372, 0.941, 20.726], [4.305, 6.22, 17.858], [5.232, 1.015, 18.461], [1.054, 0.394, 14.712], [10.622, 0.944, 20.729], [8.246, 7.564, 17.762], [6.597, 8.365, 16.767], [3.782, 9.486, 18.117], [6.813, 7.938, 22.252], [3.566, 7.737, 14.783], [8.024, 0.652, 15.324], [7.961, 9.692, 21.823], [2.466, 4.262, 15.912], [10.262, 0.759, 18.486], [1.869, 8.474, 15.291], [2.71, 6.191, 21.823], [6.488, 9.69, 20.437], [2.709, 2.692, 21.831], [9.248, 4.442, 22.2], [4.286, 3.317, 16.516], [1.556, 0.941, 22.255], [1.391, 2.86, 16.839], [6.658, 1.903, 15.765], [2.847, 7.685, 18.124], [2.744, 4.969, 18.048], [9.247, 0.94, 22.201], [5.449, 8.032, 18.618], [0.985, 5.704, 16.161], [7.464, 5.63, 18.352], [6.805, 0.941, 22.252], [10.431, 4.698, 18.656], [3.998, 0.944, 22.2], [1.56, 4.445, 22.258], [10.625, 7.944, 20.724], [0.812, 1.032, 16.793], [9.342, 9.366, 18.165], [10.624, 4.44, 20.732], [7.73, 4.998, 14.436], [9.215, 6.193, 20.24], [9.252, 7.945, 22.193], [3.968, 6.188, 20.24], [2.709, 9.695, 21.821], [3.965, 2.696, 20.245], [5.372, 4.437, 20.731], [10.666, 7.944, 18.636], [6.489, 6.186, 20.441], [1.108, 6.16, 18.055], [6.267, 6.337, 16.876], [5.548, 4.657, 18.644], [4.483, 1.926, 10.037], [7.7, 10.093, 17.125], [2.463, 0.276, 17.572], [9.766, 3.83, 13.094], [3.179, 4.404, 12.298], [9.494, 6.495, 15.292], [3.779, 5.824, 9.349], [3.786, 6.041, 15.853], [0.144, 4.974, 11.059], [9.405, 3.115, 18.301], [6.213, 3.884, 14.22], [2.815, 2.618, 18.485]]}, "run_times": ["melt and quench of 2 cells with the learned potential PET-MAD, 64 runs (156 atoms): 2,071 to 7,393 s each on 4 vCPUs (AMD EPYC, Intel Xeon).", "r²SCAN relaxation, 126 runs (156 atoms): 105 to 1,042 s each on 16 vCPUs (AMD EPYC, Intel Xeon).", "HSE06 single point, 4 runs (156 atoms): 309 to 415 s each on 16 vCPUs (AMD EPYC)."]}